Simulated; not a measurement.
{"formula": "MgFe2SbO6", "space_group": "P1", "property": "effective masses", "method": {"name": "r²SCAN+U without spin–orbit coupling or phonons, as the bare bands' conductivity masses, averaged over each edge's carriers at 300 K", "program": "The DFT code and BoltzTraP2 26.3.1"}, "notes": ["A carrier's mass is the harmonic mean over directions.", "The distance to the next band is the least at one k-point, among the states within 0.1 eV of the edge.", "A density-of-states mass is that of one band with both spins which would hold as many carriers.", "The moments are held in their order, which a real crystal may have lost at 300 K. Another order, even of nearly the same energy, can halve or double a heavy mass.", "Values are capped at 50 mₑ. A heavier mass is only rough, and the interpolation's noise can make it far too light.", "These masses can depend strongly on the U, and with the same U two codes differed by a quarter in one of our tests. Real carriers in such a crystal may hop as small polarons, which are left out.", "Coordinates of k are in the reciprocal axes of the conventional cell.", "The remaining notes are on the crystal's structure and ground state.", "In our tests on oxides, the gap in r²SCAN with a U missed measured ones by 0.5 eV on average, and was about as often too wide as too narrow.", "r²SCAN+U can choose the wrong magnetic order, or give one to a crystal that really has none.", "With a U, an order of the d orbitals can distort a crystal far more than it really does."], "caution": "Some of these results are doubtful; see the notes after them.", "structure": {"cell": {"a": 5.172, "b": 5.215, "c": 5.487, "alpha": 61.87, "beta": 62.41, "gamma": 60.36}, "sites": [["Mg", "1a", 0, 0, 0], ["Fe", "1a", 0.2135, 0.2055, 0.3613], ["Fe", "1a", 0.7096, 0.7097, 0.8688], ["Sb", "1a", 0.5047, 0.5047, 0.4846], ["O", "1a", 0.1153, 0.7743, 0.6918], ["O", "1a", 0.3134, 0.6106, 0.1888], ["O", "1a", 0.4134, 0.1139, 0.6874], ["O", "1a", 0.6157, 0.8828, 0.1936], ["O", "1a", 0.7769, 0.415, 0.696], ["O", "1a", 0.8898, 0.305, 0.1978]], "relaxed_in": "r²SCAN+U (U = 2.5 eV on Fe)", "starting_structure": "a calculated one from the Alexandria database"}, "values": {"electron_mass_mₑ": 9.1, "electron_masses_by_direction_mₑ": {"at 16° from [1−1−1]": 7.6, "at 13° from [11−1]": 9.4, "at 3° from [1−11]": 11}, "electron_density_of_states_mass_mₑ": 13, "effective_density_of_conduction_states_at_300_K_per_cm3": 1.1e+21, "conduction_bottom_at": "near k = (0.13, 0.55, 0.05)", "distance_to_the_next_conduction_band_of_its_spin_eV": 0.06, "distance_to_the_conduction_bottom_of_the_other_spin_eV": 0.61, "hole_mass_mₑ": 18, "hole_masses_by_direction_mₑ": {"at 19° from b": 11, "at 20° from [10−1]": 15, "at 6° from [1−11]": "over 50"}, "hole_density_of_states_mass_mₑ": 13, "effective_density_of_valence_states_at_300_K_per_cm3": 1.1e+21, "valence_top_at": "near k = (0.36, 0.5, 0.23)", "distance_to_the_next_valence_band_of_its_spin_eV": 1.8, "distance_to_the_valence_top_of_the_other_spin_eV": 1.08}, "ground_state": {"method": "r²SCAN+U", "program": "dft", "energy_above_hull_meV_per_atom": 43, "magnetic_order": "ferrimagnetic"}, "notes_on_the_results": {"notes": ["Holes, whose edge lies at a point near k = (0.36, 0.5, 0.23): 11.1 mₑ at 19° from b, 15.1 at 20° from [10−1] and 78 at 6° from [1−11], with a harmonic mean of 17.8. Their density-of-states mass, that of one band with both spins which would hold as many carriers as all their valleys do, is 12.5 mₑ. At the edge's own wavevector, the next band of its spin lies 2.13 eV lower. Among the states within 0.1 eV of the edge, that vertical distance falls to about 1.80 eV. The other spin's edge lies about 1.08 eV lower.", "The remaining notes are on the crystal's structure and ground state.", "The crystal's structure is within 0.1 Å of space group R3.", "The crystal's relaxation began in space group R3 with 10 atoms in the primitive cell, and didn't keep that symmetry."], "on_the_method": {"known_error": "We have no test on magnets or on bands as narrow as its electrons' and holes', whose masses depend strongly on the functional and the U, and whose real carriers often hop as small polarons."}}, "run_times": {"this_property": ["r²SCAN+U single point with band energies, 5 runs (10 atoms, 7×7×7 k-mesh, spin-polarised): from 18 s (bands at 2 k-points) to 51 s (bands at 320 k-points) on 16 vCPUs (AMD EPYC), summing to 2.8 min.", "BoltzTraP2, band interpolation and Boltzmann transport (10 atoms, 4 bands, 528 irreducible k-points): 7 s on 4 vCPUs (Intel Xeon).", "Together these used 46 vCPU-minutes."]}}